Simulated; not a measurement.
{"formula": "Ag2MnInSe4", "space_group": "I-4", "property": "magnetocrystalline anisotropy and orbital moments", "method": {"name": "r²SCAN with spin–orbit coupling, in the projected form, by second variation, summed by tetrahedra", "program": "dft", "known_error": "On 20 ferromagnetic metals in our tests, given their measured structures and orders, it had the measured easy direction for 16 and the anisotropy constant within a factor of two for 10, but another order can reverse its sign. r²SCAN has no unique form for spins that can tilt. On 60 random magnets with small cells, in the DFT code but with smearing, older PAW data and coarser k-meshes, the spin–orbit part in its multicollinear form, which we trust less, differed from the projected form's by a median of 21%, and had the other sign for 6. In the projected form, second variation came within 10% of self-consistent runs for 56 of the 58 of those that had both."}, "notes": ["The anisotropy is for 0 K, and includes the dipolar energy. We haven't tested the orbital moments against measurements.", "An element's sites are numbered as they come in the structure.", "The remaining notes are on the crystal's structure and ground state.", "Without a U, r²SCAN+rVV10 can turn an insulating sulfide or selenide with moments into a metal, as r²SCAN did GaV₄S₈ in our tests, though most such metals had no gap in HSE06 either.", "r²SCAN+rVV10 can give a metal moments that are too large, or that the real one lacks, and can choose the wrong order."], "caution": "Some of these results are doubtful; see the notes after them.", "values": {"anisotropy_constant_MJ_per_m3": -0.071, "anisotropy_energy_meV_per_magnetic_atom": -0.093, "easy_plane_at_right_angles_to": "c", "direction_is_clear_of_the_k_point_error": false, "spin_magnetisation_T": 0.22, "orbital_moments_μB": {"spins along c": {"Ag1": 0.009, "Ag2": 0.008, "Mn": 0.017, "Se": 0.009}, "spins along a": {"Ag1": 0.005, "Ag2": 0.006, "Mn": 0.021, "Se": 0.01}}}, "structure": {"cell": {"a": 6.005, "c": 11.556}, "sites": [["Ag", "2a", 0, 0, 0], ["Ag", "2c", 0, 0.5, 0.25], ["Mn", "2b", 0, 0, 0.5], ["In", "2d", 0, 0.5, 0.75], ["Se", "8g", 0.2385, 0.2404, 0.6201]], "relaxed_in": "r²SCAN+rVV10", "starting_structure": "a calculated one from the Alexandria database"}, "ground_state": {"method": "r²SCAN+rVV10", "program": "dft", "energy_above_hull_meV_per_atom": 57, "magnetic_order": "ferromagnetic"}, "notes_on_the_results": {"notes": ["Spin–orbit coupling is added to the collinear state by second variation. In r²SCAN the spin moments within atomic spheres are Ag1 −0.06, Ag2 −0.07, Mn 4.02, Se −0.07 μB.", "The spins come out lying in the plane at right angles to c. Along c they cost 0.093 meV per magnetic atom more, so K = −0.071 MJ/m³, to within about 0.055 from the k-points and how they are summed. K is too near its error, so which direction is easier isn't settled.", "In meV per magnetic atom, the energy along a less that along c is made of −0.078 from spin–orbit coupling in second variation with smearing, −0.011 from removing the smearing and −0.003 from the dipolar fields between the atoms (without a sample's shape). Half the change in each element's spin–orbit energy is Ag +0.082, Mn +0.016, In −0.016, Se −0.154. That splits what two elements cause together equally between them, and would add up to the first part if second order were exact.", "Orbital moments are means over a site's atoms, projected on orthogonalised (Löwdin) atomic orbitals, in second variation, and positive where parallel to the atom's spin.", "The anisotropy field 2|K|/M would be 0.80 T, but no field, magnetic hardness or energy product is given as a value, since K's sign isn't settled.", "The dipolar part is summed over the spin density of the run without spin–orbit coupling. It leaves out each atom's field on itself, taking an atom to be all the points that lie nearest to it.", "In its projected form, r²SCAN sees the spin density only along the direction that is being tested, so a tilt of the spins away from that direction has no exchange field.", "The finest k-mesh has 1,728 points. The directions' energies are summed on it by tetrahedra, which have no smearing but converge more slowly with the k-mesh. The density, the spin and orbital moments and the elements' shares have a Gaussian smearing of 0.1 eV. The PAW data and the cutoff, of 528 eV, are the defaults of the DFT code.", "The remaining notes are on the crystal's structure and ground state.", "The Mn ions lie on a symmetry axis and, by a rough count from the net moment, may have their d level partly filled. Uniform strains that split it led to no clearly lower state, but no run started from a Jahn–Teller distortion that alternates from ion to ion. So r²SCAN+rVV10 could have missed a gap that needs such a distortion, or an order of the orbitals or charges."]}, "run_times": {"this_property": ["r²SCAN single point (8 atoms, 6×6×6 k-mesh, spin-polarised): 38 s on 4 vCPUs (Intel Xeon).", "NumPy and SciPy, dipolar sum over the spin density: 6 s on 4 vCPUs (Intel Xeon).", "r²SCAN single point with force-theorem magnetic anisotropy, continued from the converged state (8 atoms, 6×6×6 k-mesh, 12×12×12 k-mesh for the non-self-consistent bands, spin-polarised): 19 min on 4 vCPUs (Intel Xeon).", "Together these used 79 vCPU-minutes."]}}